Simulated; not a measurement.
{"case": "Te in place of Si at the interface of NiSi₂(001) on Si(001)", "method": "The results below are calculated by density functional theory, and not measured. Each follows the name of its functional. The learned potential PET-MAD relaxed 165 starting structures. From its lowest, undistorted sites and displacements of the best, r²SCAN in our DFT code (PAW, 500 eV, Gaussian smearing of 0.1 eV) relaxed 20 to 0.02 eV/Å on a shifted 3×3 k-mesh, and gave the listed sites' values on 6×6. The slab has a dipole correction. Its two ends are held, at the distance that PET-MAD's relaxation or else the clean cell gave, unless r²SCAN's stress across it was over 0.3 GPa and so reset that. HSE06, also in our DFT code, ran on the whole cell at r²SCAN's structures. Its value is its difference from r²SCAN on 4×4, added to r²SCAN's. Taking that on 3×3 instead moves the energies and shifts that are given by up to 0.05 eV. For 5 of HSE06's sites our DFT code warned that a state with a gap or unpaired electrons might lie lower, which wasn't pursued. Band edges are the bulk crystal's in the same functional, placed in the cell by the potential at its atoms. For the lower density, only each region's lowest site, and any undistorted rival of a distorted one, were relaxed again by r²SCAN in a wider cell, with spin where they had it and values on 3×3. The meshes leave a change of under about 0.03 eV between the densities unresolved. A site has spin only where a moment is given. Nothing has spin–orbit coupling.", "check_against_measurements": "This method failed its check against measurements: r²SCAN missed 14 segregation and partition energies at silicides and germanides by 0.46 eV (root mean square), against 0.28 eV for guessing zero, though nearly all of those rest on one study each and about half weren't at equilibrium. Its shifts at the lowest site missed 22 measured changes in the effective barrier, mostly at unknown densities of dopant, by 0.26 eV, against 0.29 eV for guessing no change, and had the right sign for only 11 of the 15 that were 0.1 eV or more. No measurement tested the segregation energy from the semiconductor's interior, which site is lowest, the barriers themselves, or any value in HSE06 or at the lower density.", "numerical_checks": "In 24 cases at contacts, r²SCAN single points in VASP came within 0.08 eV of our DFT code's for one segregation energy each and any shift, and a finer k-mesh moved those by up to 0.04 eV. A longer search found no lower site for that energy but for a form of Se in Si that only a dense sheet can take. A slab thinner by a fifth moved four dopants' energies at one contact by up to 0.07 eV from the semiconductor's interior and 0.13 eV from the metal's.", "limits": "This is one ordered interface at 0 K, with one dopant atom in each cell. It has no steps, dislocations, vacancies, clusters or second phases, which can dominate a real sample, and nothing tests whether so much of the dopant would dissolve.", "interface": "Calculated figures here are r²SCAN's, unless another method is named. NiSi₂ (fluorite type, space group Fm-3m, with a = 5.39 Å before straining) is laid with its (001) face on Si(001), and its [1 0 0] direction along the semiconductor's [1 0 0]. The semiconductor has r²SCAN's own lattice, and the contact is strained to fit it, by +1.1% both along that direction and across it. The Si ends in a plane of 4 Si, with 2 bonds between those atoms. The next plane has 4 Ni, and the one over it 8 Si. The bonds from the semiconductor to the contact, up to 1.2 times the sum of the covalent radii, are 12 Si–Ni of 2.35 to 2.36 Å and 4 Si–Si of 2.52 Å. Each Ni atom at the interface has seven Si neighbours. The slab has 30 Å of the semiconductor under 16 Å of the contact. The contact's far face is held on the strained crystal's sites, and is bare. Hydrogen closes every bond of the semiconductor's far face. The learned potential PET-MAD searched over where each crystal ends and how the two lie, with single atoms of Ni and Si added or removed, and r²SCAN relaxed 7 of its lowest structures. The lowest of those was taken. Short anneals with that potential then found no lower arrangement of the same atoms. The search may have missed a lower structure, and kept only abrupt ones, so any mixing or further reaction of the two crystals is left out. The structure wasn't compared with a measured one.", "definitions": "The segregation energy is that of the cell with Te on the lowest site found at the interface, less that with it on the lowest found in one side's interior, both in place of Si. It is negative where the dopant prefers the interface, which reaches from about 3.8 Å under the boundary to 3.8 Å over it. The boundary is the height at which Si, below, meets NiSi₂. The energies in sites count from that lowest site at the interface. Every cell is neutral and has one dopant, so in an interior too the dopants form a sheet. Its carriers can pass to the other side, 1 to 2 nm away, so that reference isn't a bulk crystal's at a set Fermi level. The shift is the doped cell's barrier for electrons less the clean cell's, from the electrostatic potential at the deep atoms of each side, so that it includes any band bending in the first 1 to 2 nm. The barrier for holes changes by as much the other way. A barrier lies between the Fermi level and a band edge of bulk Si, and is negative where the Fermi level is in that band. Te was also tried in place of Ni or as an interstitial, with DFT only where the potential put that near the lowest. Sites that replace different atoms are compared at the chemical potentials that the crystals Si and NiSi₂ set.", "warnings": ["Some of these results are doubtful; see the notes after them."], "dopant_density_in_1e14_per_cm2": 1.69, "segregation_energy_eV": {"from the interior of Si": {"r2SCAN": null, "HSE06": null}, "from the interior of NiSi₂": {"r2SCAN": -1.23, "HSE06": -1.15}}, "electron_barrier_shift_eV": {"r2SCAN": -0.2, "HSE06": -0.24}, "lowest_site_at_the_interface": {"relaxed_in": "r2SCAN", "place": "the interface", "sort": "in place of Si", "height_over_the_boundary_A": -0.8, "neighbours": "2 Ni at 2.55 Å and 3 Si at 2.63 to 2.66 Å", "replaces_atom": 88, "moved_off_that_site_A": 1.7, "largest_move_of_another_atom_A": 1.0}, "partition_energy_eV": {"inside NiSi₂ less inside Si": {"r2SCAN": null, "HSE06": null}}, "barriers_eV": {"r2SCAN": {"clean": {"for electrons": 0.22, "for holes": 0.56}, "doped": {"for electrons": 0.02, "for holes": 0.76}}, "HSE06": {"clean": {"for electrons": 0.33, "for holes": 0.82}, "doped": {"for electrons": 0.09, "for holes": 1.06}}}, "at_a_lower_density_in_r2SCAN": {"dopant_density_in_1e14_per_cm2": 0.84, "segregation_energy_eV": {"from the interior of Si": -0.51, "from the interior of NiSi₂": -1.21}, "electron_barrier_shift_eV": -0.24, "neighbours_at_the_interface": "4 Si at 2.58 to 2.72 Å"}, "sites": [{"relaxed_in": "r2SCAN", "place": "the interior of Si", "sort": "in place of Si", "height_over_the_boundary_A": -16.7, "neighbours": "2 Si at 2.53 Å", "replaces_atom": 43, "an_atom_beside_it_bonds_to_one_beside_its_copy_in_the_next_cell": true, "largest_move_of_another_atom_A": 0.8, "counts_as_the_interface": false, "energy_eV": {"r2SCAN": 0.09, "HSE06": 0.13}, "raises_the_upper_ends_levels_against_the_lowers_by_eV": {"r2SCAN": 0.27}}, {"relaxed_in": "r2SCAN", "place": "the seventh atomic layer of Si", "sort": "in place of Si", "height_over_the_boundary_A": -8.6, "neighbours": "2 Si at 2.53 Å", "replaces_atom": 60, "an_atom_beside_it_bonds_to_one_beside_its_copy_in_the_next_cell": true, "largest_move_of_another_atom_A": 0.8, "counts_as_the_interface": false, "energy_eV": {"r2SCAN": 0.06}, "raises_the_upper_ends_levels_against_the_lowers_by_eV": {"r2SCAN": 0.22}}, {"relaxed_in": "r2SCAN", "place": "the third atomic layer of Si", "sort": "in place of Si", "height_over_the_boundary_A": -3.3, "neighbours": "4 Si at 2.59 to 2.72 Å", "replaces_atom": 86, "counts_as_the_interface": true, "energy_eV": {"r2SCAN": 0.03, "HSE06": 0.13}, "electron_barrier_shift_eV": {"r2SCAN": -0.22, "HSE06": -0.33}}, {"relaxed_in": "r2SCAN", "place": "the second atomic layer of Si", "sort": "in place of Si", "height_over_the_boundary_A": -2.0, "neighbours": "1 Ni at 2.58 Å and 2 Si at 2.60 Å", "replaces_atom": 87, "an_atom_beside_it_bonds_to_one_beside_its_copy_in_the_next_cell": true, "largest_move_of_another_atom_A": 0.9, "counts_as_the_interface": true, "energy_eV": {"r2SCAN": 0.02, "HSE06": 0.05}, "electron_barrier_shift_eV": {"r2SCAN": null, "HSE06": null}}, {"relaxed_in": "r2SCAN", "place": "the first atomic layer of Si", "sort": "in place of Si", "height_over_the_boundary_A": -0.8, "neighbours": "2 Ni at 2.53 Å and 4 Si at 2.66 to 2.89 Å", "replaces_atom": 88, "counts_as_the_interface": true, "energy_eV": {"r2SCAN": 0.19}, "electron_barrier_shift_eV": {"r2SCAN": -0.21}}, {"relaxed_in": "r2SCAN", "place": "the interface", "sort": "in place of Si", "height_over_the_boundary_A": -0.8, "neighbours": "2 Ni at 2.55 Å and 3 Si at 2.63 to 2.66 Å", "replaces_atom": 88, "moved_off_that_site_A": 1.7, "largest_move_of_another_atom_A": 1.0, "counts_as_the_interface": true, "energy_eV": {"r2SCAN": 0.0, "HSE06": 0.0}, "electron_barrier_shift_eV": {"r2SCAN": -0.2, "HSE06": -0.24}}, {"relaxed_in": "r2SCAN", "place": "the second atomic layer of NiSi₂", "sort": "in place of Si", "height_over_the_boundary_A": 1.5, "neighbours": "4 Ni at 2.40 to 2.56 Å", "replaces_atom": 110, "counts_as_the_interface": true, "energy_eV": {"r2SCAN": 0.04}, "electron_barrier_shift_eV": {"r2SCAN": -0.13}}, {"relaxed_in": "r2SCAN", "place": "the interior of NiSi₂", "sort": "in place of Si", "height_over_the_boundary_A": 9.7, "neighbours": "4 Ni at 2.46 to 2.49 Å and 2 Si at 2.82 to 2.84 Å", "replaces_atom": 132, "counts_as_the_interface": false, "energy_eV": {"r2SCAN": 1.23, "HSE06": 1.15}}], "change_in_an_electrons_potential_energy": {"about": "In r²SCAN, with the dopant on that lowest site: the median over the other atoms in slices of 4 Å, against the deep atoms of Si.", "height_over_the_boundary_A": [-30, -26, -22, -18, -14, -10, -6, -2, 2, 6, 10, 14, 16], "eV": [0.0, 0.0, 0.0, 0.0, 0.0, -0.02, -0.03, -0.09, 0.12, 0.2, 0.21, 0.2, 0.18]}, "why_null": ["For r²SCAN's segregation energy from Si, HSE06's segregation energy from Si, r²SCAN's partition energy, HSE06's partition energy and a shift in sites: a site's form may exist only in a dense sheet, and no wider cell bore it out."], "structures": {"about": "Cartesian positions in Å, both relaxed in r²SCAN. The doped one has the lowest site at the interface, and began from PET-MAD's relaxed structure. Atoms count from 1.", "cell": [[7.6993, 0.0, 0.0], [0.0, 7.6993, 0.0], [0.0, 0.0, 61.0305]], "boundary_z": 38.14, "held_atoms": [1, 2, 9, 10, 17, 18, 25, 26, 33, 34, 35, 36, 37, 38, 39, 40, 138, 139, 140, 150, 151, 152, 162, 163, 164, 174, 175, 176], "clean": ["Si 1.605 5.766 7.875", "Si 1.954 7.692 9.158", "Si 3.874 3.843 10.519", "Si 3.837 5.768 11.878", "Si 5.762 1.918 13.238", "Si 5.764 3.843 14.598", "Si 7.689 7.693 15.960", "Si 7.689 1.918 17.321", "Si 1.605 1.918 7.873", "Si 1.954 3.842 9.160", "Si 3.874 7.692 10.517", "Si 3.837 1.917 11.878", "Si 5.762 5.768 13.238", "Si 5.764 7.693 14.599", "Si 7.689 3.843 15.959", "Si 7.689 5.768 17.320", "Si 5.455 5.767 7.873", "Si 5.803 7.692 9.158", "Si 0.024 3.843 10.519", "Si 7.687 5.768 11.878", "Si 1.912 1.918 13.238", "Si 1.915 3.843 14.598", "Si 3.840 7.693 15.960", "Si 3.839 1.918 17.321", "Si 5.455 1.919 7.874", "Si 5.803 3.843 9.160", "Si 0.025 7.692 10.517", "Si 7.687 1.918 11.877", "Si 1.912 5.768 13.238", "Si 1.915 7.693 14.599", "Si 3.840 3.843 15.959", "Si 3.839 5.768 17.320", "H 0.132 5.765 7.675", "H 2.170 5.764 6.501", "H 2.172 1.920 6.500", "H 0.132 1.916 7.671", "H 3.982 5.768 7.669", "H 6.023 5.765 6.500", "H 3.982 1.919 7.673", "H 6.021 1.920 6.501", "Si 1.915 5.768 18.681", "Si 1.914 7.693 20.042", "Si 3.839 3.845 21.403", "Si 3.839 5.769 22.766", "Si 5.764 1.919 24.123", "Si 5.764 3.841 25.486", "Si 7.689 -0.001 26.847", "Si 7.689 1.920 28.216", "Si 1.914 5.770 29.558", "Si 1.915 7.683 30.930", "Si 3.839 3.857 32.290", "Si 1.915 1.919 18.682", "Si 1.914 3.844 20.042", "Si 3.839 7.692 21.403", "Si 3.839 1.919 22.762", "Si 5.764 5.769 24.128", "Si 5.764 7.696 25.486", "Si 7.689 3.841 26.847", "Si 7.689 5.769 28.200", "Si 1.914 1.920 29.580", "Si 1.915 3.857 30.930", "Si 3.839 7.684 32.290", "Si 5.764 5.768 18.681", "Si 5.764 7.692 20.042", "Si 7.689 3.845 21.403", "Si 7.689 5.769 22.766", "Si 1.914 1.919 24.123", "Si 1.914 3.841 25.486", "Si 3.839 -0.001 26.847", "Si 3.839 1.920 28.216", "Si 5.764 5.770 29.558", "Si 5.764 7.683 30.930", "Si 7.689 3.857 32.290", "Si 5.764 1.919 18.682", "Si 5.764 3.844 20.042", "Si 7.689 7.692 21.403", "Si 7.689 1.919 22.762", "Si 1.914 5.769 24.128", "Si 1.914 7.696 25.486", "Si 3.839 3.841 26.847", "Si 3.839 5.769 28.200", "Si 5.764 1.920 29.580", "Si 5.764 3.857 30.930", "Si 7.689 7.684 32.290", "Si 3.840 5.770 33.678", "Si 5.764 1.921 34.971", "Si 5.764 3.827 36.367", "Si 7.689 0.737 37.565", "Si 3.839 1.921 33.624", "Si 5.764 5.771 35.049", "Si 5.764 0.015 36.367", "Si 7.689 3.105 37.565", "Si 7.689 5.770 33.678", "Si 1.915 1.921 34.971", "Si 1.915 3.827 36.367", "Si 3.840 0.737 37.565", "Si 7.689 1.921 33.624", "Si 1.915 5.771 35.049", "Si 1.915 0.015 36.367", "Si 3.840 3.104 37.565", "Ni 1.915 0.035 38.733", "Si 3.840 7.684 39.985", "Si 1.915 1.921 40.026", "Ni 7.689 5.771 41.336", "Si 1.915 5.771 42.599", "Si 7.689 7.688 42.652", "Ni 5.764 3.857 43.964", "Ni 1.915 3.807 38.733", "Si 3.840 3.857 39.985", "Si 1.915 5.770 39.889", "Ni 7.689 1.921 41.373", "Si 1.915 1.921 42.646", "Si 7.689 3.854 42.652", "Ni 5.764 7.684 43.964", "Ni 5.764 0.035 38.733", "Si 7.689 7.684 39.985", "Si 5.764 1.921 40.026", "Ni 3.840 5.771 41.336", "Si 5.764 5.771 42.599", "Si 3.840 7.688 42.652", "Ni 1.915 3.857 43.964", "Ni 5.764 3.807 38.733", "Si 7.689 3.857 39.985", "Si 5.765 5.770 39.889", "Ni 3.840 1.921 41.373", "Si 5.764 1.921 42.646", "Si 3.840 3.854 42.652", "Ni 1.915 7.684 43.964", "Si 7.689 3.852 45.272", "Si 5.765 5.771 45.273", "Ni 3.840 1.921 46.573", "Si 5.765 1.921 47.893", "Si 3.840 3.845 47.899", "Ni 1.915 -0.001 49.179", "Si 3.840 7.697 50.515", "Si 1.915 1.921 50.517", "Ni 7.690 5.771 51.781", "Si 1.915 5.771 53.204", "Si 7.689 7.696 53.204", "Ni 5.765 3.846 54.531", "Si 7.689 7.689 45.272", "Si 5.764 1.921 45.265", "Ni 3.840 5.771 46.588", "Si 5.765 5.771 47.899", "Si 3.840 7.696 47.899", "Ni 1.915 3.843 49.179", "Si 3.840 3.844 50.515", "Si 1.915 5.771 50.514", "Ni 7.690 1.921 51.784", "Si 1.915 1.921 53.204", "Si 7.689 3.846 53.204", "Ni 5.765 7.695 54.531", "Si 3.840 3.852 45.272", "Si 1.915 5.771 45.273", "Ni 7.689 1.921 46.573", "Si 1.915 1.921 47.893", "Si 7.689 3.845 47.899", "Ni 5.765 -0.001 49.179", "Si 7.689 7.697 50.515", "Si 5.765 1.921 50.517", "Ni 3.840 5.771 51.781", "Si 5.765 5.771 53.204", "Si 3.840 7.696 53.204", "Ni 1.915 3.846 54.531", "Si 3.840 7.689 45.272", "Si 1.915 1.921 45.265", "Ni 7.689 5.771 46.588", "Si 1.915 5.771 47.899", "Si 7.689 7.696 47.899", "Ni 5.765 3.843 49.179", "Si 7.689 3.844 50.515", "Si 5.765 5.771 50.514", "Ni 3.840 1.921 51.784", "Si 5.765 1.921 53.204", "Si 3.840 3.846 53.204", "Ni 1.915 7.695 54.531"], "doped": ["Si 1.605 5.766 7.749", "Si 1.954 7.692 9.032", "Si 3.874 3.841 10.392", "Si 3.837 5.766 11.751", "Si 5.762 1.915 13.110", "Si 5.764 3.840 14.470", "Si 7.689 7.689 15.831", "Si 7.689 1.914 17.191", "Si 1.605 1.918 7.747", "Si 1.954 3.842 9.034", "Si 3.874 7.691 10.391", "Si 3.837 1.916 11.751", "Si 5.762 5.765 13.110", "Si 5.764 7.689 14.471", "Si 7.689 3.839 15.831", "Si 7.689 5.764 17.191", "Si 5.455 5.767 7.747", "Si 5.803 7.692 9.032", "Si 0.025 3.841 10.392", "Si 7.687 5.766 11.750", "Si 1.912 1.915 13.110", "Si 1.915 3.840 14.470", "Si 3.840 7.689 15.831", "Si 3.839 1.914 17.192", "Si 5.455 1.919 7.749", "Si 5.803 3.843 9.034", "Si 0.024 7.691 10.391", "Si 7.687 1.916 11.750", "Si 1.912 5.765 13.110", "Si 1.915 7.690 14.471", "Si 3.840 3.839 15.831", "Si 3.839 5.764 17.192", "H 0.132 5.765 7.549", "H 2.170 5.764 6.375", "H 2.172 1.920 6.374", "H 0.132 1.916 7.545", "H 3.982 5.768 7.543", "H 6.023 5.765 6.375", "H 3.982 1.919 7.547", "H 6.021 1.920 6.375", "Si 1.914 5.763 18.552", "Si 1.914 7.687 19.913", "Si 3.839 3.836 21.271", "Si 3.840 5.760 22.631", "Si 5.763 1.911 23.994", "Si 5.763 3.835 25.356", "Si 7.689 -0.019 26.705", "Si 7.689 1.904 28.061", "Si 1.914 5.759 29.435", "Si 1.909 7.680 30.801", "Si 3.840 3.797 32.104", "Si 1.914 1.913 18.552", "Si 1.914 3.838 19.912", "Si 3.839 7.687 21.272", "Si 3.840 1.912 22.632", "Si 5.761 5.760 23.994", "Si 5.760 7.685 25.354", "Si 7.689 3.836 26.713", "Si 7.689 5.762 28.073", "Si 1.898 1.905 29.437", "Si 1.893 3.834 30.792", "Si 3.840 7.697 32.150", "Si 5.765 5.763 18.552", "Si 5.765 7.687 19.913", "Si 7.689 3.837 21.274", "Si 7.689 5.761 22.637", "Si 1.916 1.911 23.994", "Si 1.917 3.835 25.356", "Si 3.840 -0.011 26.722", "Si 3.840 1.911 28.092", "Si 5.766 5.759 29.435", "Si 5.771 7.680 30.801", "Si 7.689 3.861 32.194", "Si 5.765 1.913 18.552", "Si 5.765 3.838 19.912", "Si 7.689 7.686 21.274", "Si 7.689 1.912 22.634", "Si 1.918 5.760 23.994", "Si 1.919 7.685 25.354", "Si 3.840 3.832 26.720", "Si 3.840 5.758 28.077", "Si 5.782 1.905 29.437", "Si 5.787 3.833 30.792", "Si 7.690 7.660 32.173", "Si 3.840 5.722 33.425", "Si 5.790 1.926 34.871", "Si 5.725 3.822 36.263", "Te 7.690 -0.830 37.249", "Si 3.840 1.920 33.531", "Si 5.664 5.738 34.882", "Si 5.436 0.014 36.177", "Si 7.690 4.222 37.494", "Si 7.689 5.777 33.612", "Si 1.889 1.927 34.871", "Si 1.957 3.823 36.262", "Si 3.839 0.839 37.639", "Si 7.689 1.900 33.498", "Si 2.016 5.738 34.882", "Si 2.244 0.014 36.176", "Si 3.840 3.175 37.526", "Ni 1.942 -0.003 38.663", "Si 3.840 7.624 39.978", "Si 1.863 1.914 39.922", "Ni 7.689 5.795 41.256", "Si 1.903 5.771 42.582", "Si 7.690 7.702 42.622", "Ni 5.762 3.856 43.941", "Ni 1.908 3.829 38.677", "Si 3.841 3.852 39.950", "Si 1.962 5.761 39.910", "Ni 7.689 1.968 41.386", "Si 1.929 1.925 42.599", "Si 7.689 3.893 42.630", "Ni 5.763 7.694 43.934", "Ni 5.737 -0.003 38.662", "Si 7.689 7.778 40.010", "Si 5.817 1.914 39.922", "Ni 3.840 5.740 41.355", "Si 5.777 5.771 42.582", "Si 3.840 7.692 42.621", "Ni 1.918 3.856 43.941", "Ni 5.773 3.828 38.677", "Si 7.690 3.835 39.964", "Si 5.718 5.761 39.909", "Ni 3.840 1.894 41.269", "Si 5.750 1.925 42.599", "Si 3.840 3.813 42.620", "Ni 1.917 7.694 43.934", "Si 7.690 3.844 45.255", "Si 5.757 5.776 45.254", "Ni 3.840 1.925 46.555", "Si 5.764 1.923 47.884", "Si 3.840 3.848 47.887", "Ni 1.915 0.000 49.171", "Si 3.840 7.696 50.510", "Si 1.914 1.923 50.511", "Ni 7.690 5.772 51.780", "Si 1.915 5.771 53.204", "Si 7.689 7.696 53.204", "Ni 5.765 3.846 54.531", "Si 7.690 7.697 45.253", "Si 5.770 1.924 45.247", "Ni 3.840 5.778 46.582", "Si 5.766 5.773 47.889", "Si 3.840 7.703 47.888", "Ni 1.914 3.846 49.170", "Si 3.840 3.847 50.510", "Si 1.916 5.773 50.510", "Ni 7.690 1.923 51.784", "Si 1.915 1.921 53.204", "Si 7.689 3.846 53.204", "Ni 5.765 7.695 54.531", "Si 3.840 3.860 45.259", "Si 1.922 5.776 45.254", "Ni 7.689 1.921 46.569", "Si 1.915 1.923 47.884", "Si 7.690 3.847 47.887", "Ni 5.765 0.000 49.171", "Si 7.690 7.699 50.511", "Si 5.766 1.923 50.511", "Ni 3.840 5.771 51.782", "Si 5.765 5.771 53.204", "Si 3.840 7.696 53.204", "Ni 1.915 3.846 54.531", "Si 3.840 7.691 45.255", "Si 1.910 1.924 45.247", "Ni 7.689 5.772 46.561", "Si 1.914 5.773 47.889", "Si 7.690 7.697 47.888", "Ni 5.766 3.846 49.170", "Si 7.690 3.846 50.510", "Si 5.764 5.773 50.509", "Ni 3.840 1.922 51.781", "Si 5.765 1.921 53.204", "Si 3.840 3.846 53.204", "Ni 1.915 7.695 54.531"]}, "notes_on_the_results": {"warnings": ["In r²SCAN the Fermi level of the doped cell lies at or past a band edge of Si. Carriers then limit the shift, which depends on the method's gap and the slab's thickness.", "At the interface, the lowest site is a distorted one only at the higher density, and the lower density's values take an undistorted one.", "On one or more of the main sites, an atom beside Te bonds to one beside its copy in the next cell. A lone dopant may not be able to take that form, so any values at the lower density are the better guide."]}, "run_times": ["r²SCAN relaxation in our DFT code, 39 runs (176 to 352 atoms): 167 to 724 s each on 16 vCPUs (AMD EPYC, Intel Xeon).", "search of the dopant's sites with the learned potential PET-MAD (176 atoms): 559 s on 16 vCPUs (AMD EPYC).", "r²SCAN single point in our DFT code, 25 runs (176 to 352 atoms): 144 to 678 s each on 16 vCPUs (AMD EPYC).", "HSE06 single point in our DFT code, 6 runs (176 atoms): 382 to 759 s each on 60 vCPUs (AMD EPYC, Intel Xeon).", "HSE06 single point in our DFT code, 6 runs (176 atoms): 366 to 410 s each on 32 vCPUs (AMD EPYC).", "r²SCAN single point in our DFT code, 4 runs (352 atoms): 403 to 444 s each on 32 vCPUs (AMD EPYC).", "r²SCAN band edges of a bulk crystal in our DFT code, 2 runs (2 atoms): 5 s each on 16 vCPUs (AMD EPYC).", "HSE06 band edges of a bulk crystal in our DFT code (2 atoms): 7 s on 16 vCPUs (AMD EPYC)."]}